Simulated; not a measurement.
{"series": "On BaF₂(111), one Ba atom takes one NMe₂ after another", "what_changes": "their number", "about": "These values are gathered from the members' own records, and the series may have further members that aren't given here. A pair of members is compared in the methods that have both. The methods disagree on it if two put it in opposite orders, each by more than any stated margin, and it's otherwise too close to tell if one is within that margin. Signs are counted likewise. A percentage is null where the mean size is within the margin. Agreement between methods doesn't show that they're right.", "quantities": [{"quantity": "the energy to take up the last ligand from its acid, in eV", "methods_and_checks": ["A model of a step in thermal atomic layer etching. Materials and reagents are varied systematically, so this pair needn't be a known or workable etch. Each value is the energy of its equation's right side less the left, so a large positive one is a very unfavourable step. What isn't in square brackets is a gas. Each gas is the one written molecule, though some would condense or form dimers, as those of Al and Ga do strongly. Plane-wave PAW DFT, with no zero-point terms. Learned potentials proposed the structures, r²SCAN+rVV10 converged them, and any other method is a single point on those. RPBE has no dispersion term, so can put a state that dispersion binds, as it does a large adsorbed molecule, far too high. This sort missed our check against the temperatures at which chlorosilanes and TiCl₄ begin to etch fluoride powders, which tests only an order. Over 17 cases, the energy of an atom's whole removal from one flat face in r²SCAN+rVV10 put 28 of 38 like pairs (74%) in the measured order, where the mark was 75% and chance gives 50%. Those cases rest on seven slabs, and no other ligand or sort of surface was tested. With two or more ligands on the atom, one search alone can miss a far lower form. "], "members": [{"member": "1", "note": "[surface] + HNMe₂ → [Ba with 1 NMe₂] + HF. With 1 NMe₂, a ligand is mainly bonded to a neighbouring Ba atom. NMe₂ is dimethylamide.", "r²SCAN+rVV10": 2.22, "HSE06-D3(BJ)": 2.09, "rev-vdW-DF2": 2.2, "RPBE": 2.6, "ωB97M-V": 2.22}, {"member": "2", "note": "[Ba with 1 NMe₂] + HNMe₂ → [Ba with 2 NMe₂] + HF. With 1 NMe₂, a ligand is mainly bonded to a neighbouring Ba atom. NMe₂ is dimethylamide.", "r²SCAN+rVV10": 2.14, "HSE06-D3(BJ)": 2.08, "rev-vdW-DF2": 2.15, "RPBE": 2.75, "ωB97M-V": 2.14}], "agreement": {"margin": 0.03, "all methods but RPBE": {"on_each_member's_sign": {"agree": 2, "disagree": 0}, "on_each_pair's_order": {"agree": 0, "disagree": 0, "too_close_to_tell": 1}}, "all methods": {"on_each_member's_sign": {"agree": 2, "disagree": 0}, "on_each_pair's_order": {"agree": 0, "disagree": 1}}, "HSE06-D3(BJ) against r²SCAN+rVV10": {"on_each_member's_sign": {"agree": 2, "disagree": 0}, "on_each_pair's_order": {"agree": 0, "disagree": 0, "too_close_to_tell": 1}, "mean_difference": -0.095, "mean_absolute_difference_as_percent_of_the_mean_size": 4.4, "mean_absolute_difference_in_changes_between_members_as_percent_of_their_mean_size": 87.5}, "rev-vdW-DF2 against r²SCAN+rVV10": {"on_each_member's_sign": {"agree": 2, "disagree": 0}, "on_each_pair's_order": {"agree": 1, "disagree": 0}, "mean_difference": -0.005, "mean_absolute_difference_as_percent_of_the_mean_size": 0.7, "mean_absolute_difference_in_changes_between_members_as_percent_of_their_mean_size": 37.5}, "ωB97M-V against r²SCAN+rVV10": {"on_each_member's_sign": {"agree": 2, "disagree": 0}, "on_each_pair's_order": {"agree": 1, "disagree": 0}, "mean_difference": 0.0, "mean_absolute_difference_as_percent_of_the_mean_size": 0.0, "mean_absolute_difference_in_changes_between_members_as_percent_of_their_mean_size": 0.0}, "RPBE against r²SCAN+rVV10": {"on_each_member's_sign": {"agree": 2, "disagree": 0}, "on_each_pair's_order": {"agree": 0, "disagree": 1}, "mean_difference": 0.495, "mean_absolute_difference_as_percent_of_the_mean_size": 22.7, "mean_absolute_difference_in_changes_between_members_as_percent_of_their_mean_size": 287.5}}}, {"quantity": "the energy for the atom to leave with its ligands, in eV", "methods_and_checks": ["A model of a step in thermal atomic layer etching. Materials and reagents are varied systematically, so this pair needn't be a known or workable etch. Each value is the energy of its equation's right side less the left, so a large positive one is a very unfavourable step. What isn't in square brackets is a gas. Each gas is the one written molecule, though some would condense or form dimers, as those of Al and Ga do strongly. Plane-wave PAW DFT, with no zero-point terms. Learned potentials proposed the structures, r²SCAN+rVV10 converged them, and any other method is a single point on those. RPBE has no dispersion term, so can put a state that dispersion binds, as it does a large adsorbed molecule, far too high. This sort missed our check against the temperatures at which chlorosilanes and TiCl₄ begin to etch fluoride powders, which tests only an order. Over 17 cases, the energy of an atom's whole removal from one flat face in r²SCAN+rVV10 put 28 of 38 like pairs (74%) in the measured order, where the mark was 75% and chance gives 50%. Those cases rest on seven slabs, and no other ligand or sort of surface was tested. With two or more ligands on the atom, one search alone can miss a far lower form. "], "members": [{"member": "1", "note": "[Ba with 1 NMe₂] → [vacancy] + BaF(NMe₂). With 1 NMe₂, a ligand is mainly bonded to a neighbouring Ba atom.", "r²SCAN+rVV10": 5.47, "HSE06-D3(BJ)": 5.42, "rev-vdW-DF2": 4.95, "RPBE": 3.4, "ωB97M-V": 5.7}, {"member": "2", "note": "[Ba with 2 NMe₂] → [vacancy] + Ba(NMe₂)₂.", "r²SCAN+rVV10": 5.04, "HSE06-D3(BJ)": 4.98, "rev-vdW-DF2": 4.46, "RPBE": 2.38, "ωB97M-V": 5.31}], "agreement": {"margin": 0.03, "all methods but RPBE": {"on_each_member's_sign": {"agree": 2, "disagree": 0}, "on_each_pair's_order": {"agree": 1, "disagree": 0}}, "all methods": {"on_each_member's_sign": {"agree": 2, "disagree": 0}, "on_each_pair's_order": {"agree": 1, "disagree": 0}}, "HSE06-D3(BJ) against r²SCAN+rVV10": {"on_each_member's_sign": {"agree": 2, "disagree": 0}, "on_each_pair's_order": {"agree": 1, "disagree": 0}, "mean_difference": -0.055, "mean_absolute_difference_as_percent_of_the_mean_size": 1.0, "mean_absolute_difference_in_changes_between_members_as_percent_of_their_mean_size": 2.3}, "rev-vdW-DF2 against r²SCAN+rVV10": {"on_each_member's_sign": {"agree": 2, "disagree": 0}, "on_each_pair's_order": {"agree": 1, "disagree": 0}, "mean_difference": -0.55, "mean_absolute_difference_as_percent_of_the_mean_size": 10.5, "mean_absolute_difference_in_changes_between_members_as_percent_of_their_mean_size": 14.0}, "ωB97M-V against r²SCAN+rVV10": {"on_each_member's_sign": {"agree": 2, "disagree": 0}, "on_each_pair's_order": {"agree": 1, "disagree": 0}, "mean_difference": 0.25, "mean_absolute_difference_as_percent_of_the_mean_size": 4.8, "mean_absolute_difference_in_changes_between_members_as_percent_of_their_mean_size": 9.3}, "RPBE against r²SCAN+rVV10": {"on_each_member's_sign": {"agree": 2, "disagree": 0}, "on_each_pair's_order": {"agree": 1, "disagree": 0}, "mean_difference": -2.37, "mean_absolute_difference_as_percent_of_the_mean_size": 45.0, "mean_absolute_difference_in_changes_between_members_as_percent_of_their_mean_size": 137.2}}}, {"quantity": "the energy of the whole removal from this site, in eV", "methods_and_checks": ["A model of a step in thermal atomic layer etching. Materials and reagents are varied systematically, so this pair needn't be a known or workable etch. Each value is the energy of its equation's right side less the left, so a large positive one is a very unfavourable step. What isn't in square brackets is a gas. Each gas is the one written molecule, though some would condense or form dimers, as those of Al and Ga do strongly. Plane-wave PAW DFT, with no zero-point terms. Learned potentials proposed the structures, r²SCAN+rVV10 converged them, and any other method is a single point on those. RPBE has no dispersion term, so can put a state that dispersion binds, as it does a large adsorbed molecule, far too high. This sort missed our check against the temperatures at which chlorosilanes and TiCl₄ begin to etch fluoride powders, which tests only an order. Over 17 cases, the energy of an atom's whole removal from one flat face in r²SCAN+rVV10 put 28 of 38 like pairs (74%) in the measured order, where the mark was 75% and chance gives 50%. Those cases rest on seven slabs, and no other ligand or sort of surface was tested. With two or more ligands on the atom, one search alone can miss a far lower form. "], "members": [{"member": "1", "note": "[surface] + HNMe₂ → [vacancy] + BaF(NMe₂) + HF.", "r²SCAN+rVV10": 7.69, "HSE06-D3(BJ)": 7.5, "rev-vdW-DF2": 7.14, "RPBE": 6.0, "ωB97M-V": 7.92}, {"member": "2", "note": "[surface] + 2 HNMe₂ → [vacancy] + Ba(NMe₂)₂ + 2 HF.", "r²SCAN+rVV10": 9.4, "HSE06-D3(BJ)": 9.15, "rev-vdW-DF2": 8.81, "RPBE": 7.72, "ωB97M-V": 9.66}], "agreement": {"margin": 0.03, "all methods but RPBE": {"on_each_member's_sign": {"agree": 2, "disagree": 0}, "on_each_pair's_order": {"agree": 1, "disagree": 0}}, "all methods": {"on_each_member's_sign": {"agree": 2, "disagree": 0}, "on_each_pair's_order": {"agree": 1, "disagree": 0}}, "HSE06-D3(BJ) against r²SCAN+rVV10": {"on_each_member's_sign": {"agree": 2, "disagree": 0}, "on_each_pair's_order": {"agree": 1, "disagree": 0}, "mean_difference": -0.22, "mean_absolute_difference_as_percent_of_the_mean_size": 2.6, "mean_absolute_difference_in_changes_between_members_as_percent_of_their_mean_size": 3.5}, "rev-vdW-DF2 against r²SCAN+rVV10": {"on_each_member's_sign": {"agree": 2, "disagree": 0}, "on_each_pair's_order": {"agree": 1, "disagree": 0}, "mean_difference": -0.57, "mean_absolute_difference_as_percent_of_the_mean_size": 6.7, "mean_absolute_difference_in_changes_between_members_as_percent_of_their_mean_size": 2.3}, "ωB97M-V against r²SCAN+rVV10": {"on_each_member's_sign": {"agree": 2, "disagree": 0}, "on_each_pair's_order": {"agree": 1, "disagree": 0}, "mean_difference": 0.245, "mean_absolute_difference_as_percent_of_the_mean_size": 2.9, "mean_absolute_difference_in_changes_between_members_as_percent_of_their_mean_size": 1.8}, "RPBE against r²SCAN+rVV10": {"on_each_member's_sign": {"agree": 2, "disagree": 0}, "on_each_pair's_order": {"agree": 1, "disagree": 0}, "mean_difference": -1.69, "mean_absolute_difference_as_percent_of_the_mean_size": 19.7, "mean_absolute_difference_in_changes_between_members_as_percent_of_their_mean_size": 0.6}}}, {"quantity": "the energy of the whole removal from the bulk crystal, in eV", "methods_and_checks": ["A model of a step in thermal atomic layer etching. Materials and reagents are varied systematically, so this pair needn't be a known or workable etch. Each value is the energy of its equation's right side less the left, so a large positive one is a very unfavourable step. What isn't in square brackets is a gas. Each gas is the one written molecule, though some would condense or form dimers, as those of Al and Ga do strongly. Plane-wave PAW DFT, with no zero-point terms. Learned potentials proposed the structures, r²SCAN+rVV10 converged them, and any other method is a single point on those. RPBE has no dispersion term, so can put a state that dispersion binds, as it does a large adsorbed molecule, far too high. This sort missed our check against the temperatures at which chlorosilanes and TiCl₄ begin to etch fluoride powders, which tests only an order. Over 17 cases, the energy of an atom's whole removal from one flat face in r²SCAN+rVV10 put 28 of 38 like pairs (74%) in the measured order, where the mark was 75% and chance gives 50%. Those cases rest on seven slabs, and no other ligand or sort of surface was tested. With two or more ligands on the atom, one search alone can miss a far lower form. "], "members": [{"member": "1", "note": "[Ba's share of the crystal] + HNMe₂ → BaF(NMe₂) + HF.", "r²SCAN+rVV10": 5.74, "HSE06-D3(BJ)": 5.66, "rev-vdW-DF2": 5.33, "RPBE": 4.48, "ωB97M-V": 5.87}, {"member": "2", "note": "[Ba's share of the crystal] + 2 HNMe₂ → Ba(NMe₂)₂ + 2 HF.", "r²SCAN+rVV10": 7.45, "HSE06-D3(BJ)": 7.3, "rev-vdW-DF2": 6.99, "RPBE": 6.21, "ωB97M-V": 7.62}], "agreement": {"margin": 0.03, "all methods but RPBE": {"on_each_member's_sign": {"agree": 2, "disagree": 0}, "on_each_pair's_order": {"agree": 1, "disagree": 0}}, "all methods": {"on_each_member's_sign": {"agree": 2, "disagree": 0}, "on_each_pair's_order": {"agree": 1, "disagree": 0}}, "HSE06-D3(BJ) against r²SCAN+rVV10": {"on_each_member's_sign": {"agree": 2, "disagree": 0}, "on_each_pair's_order": {"agree": 1, "disagree": 0}, "mean_difference": -0.115, "mean_absolute_difference_as_percent_of_the_mean_size": 1.7, "mean_absolute_difference_in_changes_between_members_as_percent_of_their_mean_size": 4.1}, "rev-vdW-DF2 against r²SCAN+rVV10": {"on_each_member's_sign": {"agree": 2, "disagree": 0}, "on_each_pair's_order": {"agree": 1, "disagree": 0}, "mean_difference": -0.435, "mean_absolute_difference_as_percent_of_the_mean_size": 6.6, "mean_absolute_difference_in_changes_between_members_as_percent_of_their_mean_size": 2.9}, "ωB97M-V against r²SCAN+rVV10": {"on_each_member's_sign": {"agree": 2, "disagree": 0}, "on_each_pair's_order": {"agree": 1, "disagree": 0}, "mean_difference": 0.15, "mean_absolute_difference_as_percent_of_the_mean_size": 2.3, "mean_absolute_difference_in_changes_between_members_as_percent_of_their_mean_size": 2.3}, "RPBE against r²SCAN+rVV10": {"on_each_member's_sign": {"agree": 2, "disagree": 0}, "on_each_pair's_order": {"agree": 1, "disagree": 0}, "mean_difference": -1.25, "mean_absolute_difference_as_percent_of_the_mean_size": 19.0, "mean_absolute_difference_in_changes_between_members_as_percent_of_their_mean_size": 1.2}}}, {"quantity": "the energy to take up the last ligand from another reagent, in eV", "methods_and_checks": ["A model of a step in thermal atomic layer etching. Materials and reagents are varied systematically, so this pair needn't be a known or workable etch. Each value is the energy of its equation's right side less the left, so a large positive one is a very unfavourable step. What isn't in square brackets is a gas. Each gas is the one written molecule, though some would condense or form dimers, as those of Al and Ga do strongly. Plane-wave PAW DFT, with no zero-point terms. Learned potentials proposed the structures, r²SCAN+rVV10 converged them, and any other method is a single point on those. RPBE has no dispersion term, so can put a state that dispersion binds, as it does a large adsorbed molecule, far too high. This sort missed our check against the temperatures at which chlorosilanes and TiCl₄ begin to etch fluoride powders, which tests only an order. Over 17 cases, the energy of an atom's whole removal from one flat face in r²SCAN+rVV10 put 28 of 38 like pairs (74%) in the measured order, where the mark was 75% and chance gives 50%. Those cases rest on seven slabs, and no other ligand or sort of surface was tested. With two or more ligands on the atom, one search alone can miss a far lower form. "], "members": [{"member": "1", "note": "[surface] + Ga(NMe₂)₃ → [Ba with 1 NMe₂] + GaF(NMe₂)₂. With 1 NMe₂, a ligand is mainly bonded to a neighbouring Ba atom.", "r²SCAN+rVV10": 1.49, "HSE06-D3(BJ)": 1.41, "rev-vdW-DF2": 1.5, "RPBE": 1.68, "ωB97M-V": 1.52}, {"member": "2", "note": "[Ba with 1 NMe₂] + Ga(NMe₂)₃ → [Ba with 2 NMe₂] + GaF(NMe₂)₂. With 1 NMe₂, a ligand is mainly bonded to a neighbouring Ba atom.", "r²SCAN+rVV10": 1.4, "HSE06-D3(BJ)": 1.39, "rev-vdW-DF2": 1.46, "RPBE": 1.84, "ωB97M-V": 1.44}], "agreement": {"margin": 0.03, "all methods but RPBE": {"on_each_member's_sign": {"agree": 2, "disagree": 0}, "on_each_pair's_order": {"agree": 0, "disagree": 0, "too_close_to_tell": 1}}, "all methods": {"on_each_member's_sign": {"agree": 2, "disagree": 0}, "on_each_pair's_order": {"agree": 0, "disagree": 1}}, "HSE06-D3(BJ) against r²SCAN+rVV10": {"on_each_member's_sign": {"agree": 2, "disagree": 0}, "on_each_pair's_order": {"agree": 0, "disagree": 0, "too_close_to_tell": 1}, "mean_difference": -0.045, "mean_absolute_difference_as_percent_of_the_mean_size": 3.1, "mean_absolute_difference_in_changes_between_members_as_percent_of_their_mean_size": 77.8}, "rev-vdW-DF2 against r²SCAN+rVV10": {"on_each_member's_sign": {"agree": 2, "disagree": 0}, "on_each_pair's_order": {"agree": 1, "disagree": 0}, "mean_difference": 0.035, "mean_absolute_difference_as_percent_of_the_mean_size": 2.4, "mean_absolute_difference_in_changes_between_members_as_percent_of_their_mean_size": 55.6}, "ωB97M-V against r²SCAN+rVV10": {"on_each_member's_sign": {"agree": 2, "disagree": 0}, "on_each_pair's_order": {"agree": 1, "disagree": 0}, "mean_difference": 0.035, "mean_absolute_difference_as_percent_of_the_mean_size": 2.4, "mean_absolute_difference_in_changes_between_members_as_percent_of_their_mean_size": 11.1}, "RPBE against r²SCAN+rVV10": {"on_each_member's_sign": {"agree": 2, "disagree": 0}, "on_each_pair's_order": {"agree": 0, "disagree": 1}, "mean_difference": 0.315, "mean_absolute_difference_as_percent_of_the_mean_size": 21.8, "mean_absolute_difference_in_changes_between_members_as_percent_of_their_mean_size": 277.8}}}, {"quantity": "the energy of the whole removal from this site by that reagent, in eV", "methods_and_checks": ["A model of a step in thermal atomic layer etching. Materials and reagents are varied systematically, so this pair needn't be a known or workable etch. Each value is the energy of its equation's right side less the left, so a large positive one is a very unfavourable step. What isn't in square brackets is a gas. Each gas is the one written molecule, though some would condense or form dimers, as those of Al and Ga do strongly. Plane-wave PAW DFT, with no zero-point terms. Learned potentials proposed the structures, r²SCAN+rVV10 converged them, and any other method is a single point on those. RPBE has no dispersion term, so can put a state that dispersion binds, as it does a large adsorbed molecule, far too high. This sort missed our check against the temperatures at which chlorosilanes and TiCl₄ begin to etch fluoride powders, which tests only an order. Over 17 cases, the energy of an atom's whole removal from one flat face in r²SCAN+rVV10 put 28 of 38 like pairs (74%) in the measured order, where the mark was 75% and chance gives 50%. Those cases rest on seven slabs, and no other ligand or sort of surface was tested. With two or more ligands on the atom, one search alone can miss a far lower form. "], "members": [{"member": "1", "note": "[surface] + Ga(NMe₂)₃ → [vacancy] + BaF(NMe₂) + GaF(NMe₂)₂.", "r²SCAN+rVV10": 6.95, "HSE06-D3(BJ)": 6.82, "rev-vdW-DF2": 6.45, "RPBE": 5.08, "ωB97M-V": 7.22}, {"member": "2", "note": "[surface] + 2 Ga(NMe₂)₃ → [vacancy] + Ba(NMe₂)₂ + 2 GaF(NMe₂)₂.", "r²SCAN+rVV10": 7.93, "HSE06-D3(BJ)": 7.78, "rev-vdW-DF2": 7.42, "RPBE": 5.9, "ωB97M-V": 8.27}], "agreement": {"margin": 0.03, "all methods but RPBE": {"on_each_member's_sign": {"agree": 2, "disagree": 0}, "on_each_pair's_order": {"agree": 1, "disagree": 0}}, "all methods": {"on_each_member's_sign": {"agree": 2, "disagree": 0}, "on_each_pair's_order": {"agree": 1, "disagree": 0}}, "HSE06-D3(BJ) against r²SCAN+rVV10": {"on_each_member's_sign": {"agree": 2, "disagree": 0}, "on_each_pair's_order": {"agree": 1, "disagree": 0}, "mean_difference": -0.14, "mean_absolute_difference_as_percent_of_the_mean_size": 1.9, "mean_absolute_difference_in_changes_between_members_as_percent_of_their_mean_size": 2.0}, "rev-vdW-DF2 against r²SCAN+rVV10": {"on_each_member's_sign": {"agree": 2, "disagree": 0}, "on_each_pair's_order": {"agree": 1, "disagree": 0}, "mean_difference": -0.505, "mean_absolute_difference_as_percent_of_the_mean_size": 6.8, "mean_absolute_difference_in_changes_between_members_as_percent_of_their_mean_size": 1.0}, "ωB97M-V against r²SCAN+rVV10": {"on_each_member's_sign": {"agree": 2, "disagree": 0}, "on_each_pair's_order": {"agree": 1, "disagree": 0}, "mean_difference": 0.305, "mean_absolute_difference_as_percent_of_the_mean_size": 4.1, "mean_absolute_difference_in_changes_between_members_as_percent_of_their_mean_size": 7.1}, "RPBE against r²SCAN+rVV10": {"on_each_member's_sign": {"agree": 2, "disagree": 0}, "on_each_pair's_order": {"agree": 1, "disagree": 0}, "mean_difference": -1.95, "mean_absolute_difference_as_percent_of_the_mean_size": 26.2, "mean_absolute_difference_in_changes_between_members_as_percent_of_their_mean_size": 16.3}}}]}